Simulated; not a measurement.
{"formula": "La2Ga3Al2", "space_group": "Cmcm", "property": "relaxed structure and formation energy", "method": {"name": "r²SCAN", "program": "dft", "known_error": "On alloys and other crystals with few anions or none in our tests, it missed measured formation enthalpies by 0.05 eV per atom and volumes by 1.5% on average. Its competing phases and elements may have used any of our builds. Put on one zero, their energies agreed within 0.13 meV per atom in nine of ten, but about one magnetic run in fifty ended in another state."}, "notes": ["A learned potential took the relaxation's first steps, and DFT finished it. No distortion of lower symmetry was looked for, except any that an order of spins or orbitals brings, so the crystal may be unstable against one.", "The hull is built from a list of measured and predicted phases of these elements, in the same method. Most of those were relaxed by a learned potential and then loosely by DFT, which in a few left the potential's cell as it was.", "The states at the Fermi level are averaged over about 0.1 eV.", "A label such as La1 counts that element's sites, in the structure's order.", "The formation energy is relative to double hcp La, α-Ga and fcc Al.", "Our list of phases has no other structure of this formula, so none was compared."], "structure": {"cell": {"a": 4.483, "b": 19.412, "c": 7.274}, "sites": [["La", "4c", 0, 0.0528, 0.25], ["La", "4c", 0, 0.8381, 0.25], ["Ga", "4c", 0, 0.2202, 0.25], ["Ga", "8f", 0, 0.4437, 0.0791], ["Al", "8f", 0, 0.3269, 0.5698]], "relaxed_in": "r²SCAN", "before_relaxation": {"source": "a calculated one from the Alexandria database", "space_group": "Cmcm", "cell": {"a": 4.503, "b": 19.429, "c": 7.278}, "sites": [["La", "4c", 0, 0.0526, 0.25], ["La", "4c", 0, 0.8394, 0.25], ["Ga", "4c", 0, 0.2206, 0.25], ["Ga", "8f", 0, 0.4429, 0.0771], ["Al", "8f", 0, 0.3243, 0.568]]}}, "values": {"formation_energy_eV_per_atom": -0.592, "energy_above_hull_meV_per_atom": 91, "cohesive_energy_eV_per_atom": 3.96, "band_gap_eV": 0.0, "states_at_fermi_level_per_eV_per_atom": 0.4, "unenhanced_sommerfeld_coefficient_mJ_per_K2_per_mol_of_atoms": 0.94, "density_g_per_cm3": 5.68, "volume_Å3_per_atom": 22.61, "magnetic_order": "none", "dimensions_of_bonding": 3, "is_polar": false, "nearest_neighbours_Å": {"Ga–Ga": 2.47, "Ga–Al": 2.51, "La–Ga": 3.2}, "neighbours": {"La1": "9 Ga (1 at 3.25, 4 at 3.28 and 4 at 3.32 Å) and 4 Al at 3.49 Å", "La2": "6 Ga (2 at 3.20 and 4 at 3.28 Å) and 6 Al (4 at 3.24 and 2 at 3.46 Å)", "Ga1": "6 Al (4 at 2.75 and 2 at 3.11 Å) and 3 La (2 at 3.20 and 1 at 3.25 Å)", "Ga2": "2 Ga at 2.47 and 2.49 Å, 1 Al at 2.51 Å and 6 La (4 at 3.28 and 2 at 3.32 Å)", "Al": "4 Ga (1 at 2.51, 2 at 2.75 and 1 at 3.11 Å), 1 Al at 2.62 Å and 5 La (2 at 3.24, 1 at 3.46 and 2 at 3.49 Å)"}, "lowest_mixture_of_other_formulas": [{"formula": "La3Ga4Al4", "space_group": "Immm", "share_of_atoms": 0.786, "formation_energy_eV_per_atom": -0.646, "structure_is_from": "Alexandria"}, {"formula": "LaGa2", "space_group": "P6/mmm", "share_of_atoms": 0.214, "formation_energy_eV_per_atom": -0.819, "structure_is_from": "the Materials Project"}], "energy_above_that_mixture_meV_per_atom": 91}, "notes_on_the_results": {"notes": ["No lower state came from starting with parallel or opposed spins."]}, "run_times": {"relaxation_and_ground_state": ["The learned potential PET-MAD, first guess at the structure, which DFT may not use (14 atoms): 12 s on 4 vCPUs (AMD EPYC).", "r²SCAN single point, 3 runs (14 atoms): from 12 s (135 k-points, light settings) to 23 s (36 k-points, spin-polarised) on 4 vCPUs (AMD EPYC), summing to 49 s.", "r²SCAN single point, 8 runs: from 9 s (14 atoms, 135 k-points, spin-polarised, light settings) to 22 s (28 atoms, 72 k-points, spin-polarised, light settings) on 16 vCPUs (AMD EPYC), summing to 1.9 min.", "r²SCAN relaxation (14 atoms, 120 k-points, 6 steps): 16 s on 16 vCPUs (AMD EPYC).", "r²SCAN single point with band energies (14 atoms, 162 k-points, bands at 152 k-points): 16 s on 16 vCPUs (AMD EPYC).", "Together these used 44 vCPU-minutes."]}}